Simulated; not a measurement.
{"formula": "GdAuSn", "space_group": "P6_3mc", "property": "orbital make-up of the electronic states", "method": {"name": "r²SCAN, with Löwdin's projections of the states", "program": "our DFT code", "known_error": "In our tests on 61 crystals, our DFT code and VASP agreed within 0.05 eV on a centre and 1 point on a share nine times in ten, but another choice of orbitals often changes a share by 10 to 60% of itself, and typically moves a centre by 0.1 eV, or by 0.3 for an early metal's d and 0.7 for a metal's p."}, "notes": ["Our DFT code projects the states on free atoms' orbitals, made orthogonal by Löwdin's method, and our own script averages over energy, so counts and shares are approximate.", "A shell's centre is the mean energy of the middle 80% of its filled states, over all its element's atoms, and its marks are the means around their 10% and 90% points. Its count includes its share of the bonds, so a formally empty shell has one too.", "r²SCAN puts Gd's filled 4f states about 3 eV too high, and its empty ones too low.", "Energies are from the Fermi level, and states are counted down to −12 eV, or −17 for Gd 5d, Sn 5s and Sn 5p. A shell may have gaps between its marks, so its centre is a mean and needn't be a level. Weight in a distant band can pull a mark far out, and the centre too.", "Densities of states are of both spins, and are converged to about 5%, except beside narrow peaks and in dips. Those at the Fermi level are averaged over about 0.1 eV, so beside a steep edge they take in its tail.", "The rest of the states lies in shells that aren't named, such as most elements' outer s, or in no orbital, as between the atoms. Most metals' empty p shells aren't projected on, so their neighbours' counts and shares take in part of that weight.", "The d shell of Gd is wide enough to take in part of the neighbours' states, so its weight in the filled states and at the Fermi level can be too high.", "These states are calculated without spin–orbit coupling, which would split Au 5d, Gd 4f and Sn 5p.", "The remaining notes are on the crystal's structure and ground state.", "A real form can lie above another if it is made at high pressure or temperature. DFT can also misrank two forms, as r²SCAN puts rutile above anatase, and hcp Co above bcc.", "r²SCAN can choose the wrong magnetic order in a metal."], "caution": "The crystal's structure or ground state is in some doubt; see the notes after the results.", "values": {"filled_shells": {"Gd 5d": {"electrons_per_atom": 2.2, "centre_eV": -2.99, "lower_mark_eV": -7.3, "upper_mark_eV": -0.9}, "Gd 4f": {"electrons_per_atom": 7.1, "centre_eV": -6.07, "lower_mark_eV": -6.2, "upper_mark_eV": -5.8}, "Au 5d": {"electrons_per_atom": 9.6, "centre_eV": -5.43, "lower_mark_eV": -6.1, "upper_mark_eV": -4.3}, "Sn 5s": {"electrons_per_atom": 1.4, "centre_eV": -8.09, "lower_mark_eV": -9.4, "upper_mark_eV": -3.6}, "Sn 5p": {"electrons_per_atom": 3.1, "centre_eV": -3.01, "lower_mark_eV": -6.1, "upper_mark_eV": -1.2}}, "states_at_the_fermi_level_per_eV_per_atom": 0.12, "mean_states_per_eV_per_atom_in_ranges_from_the_fermi_level": {"−1.5 to 0 eV": 0.38, "−0.3 to 0 eV": 0.055, "0 to 0.3 eV": 0.25, "0 to 1.5 eV": 1.98}, "shares_at_the_fermi_level_percent": {"Gd 5d": 60, "Sn 5p": 21, "Au 5d": 8, "Gd 4f": 4, "Sn 5s": 1, "the rest": 6}, "states_at_the_fermi_level_per_eV_per_atom_of_its_element": {"Gd 5d": 0.21, "Gd 4f": 0.015, "Au 5d": 0.029, "Sn 5s": 0.003, "Sn 5p": 0.074}}, "structure": {"cell": {"a": 4.7, "c": 7.505}, "sites": [["Gd", "2a", 0, 0, 0], ["Au", "2b", "1/3", "2/3", 0.1755], ["Sn", "2b", "1/3", "2/3", 0.7754]], "relaxed_in": "r²SCAN", "starting_structure": "a calculated one from the Materials Project"}, "ground_state": {"method": "r²SCAN", "program": "our DFT code", "energy_above_hull_meV_per_atom": 33, "magnetic_order": "antiferromagnetic"}, "notes_on_the_results": {"notes": ["Within 1.5 eV of the Fermi level the density of states, per eV and atom and averaged over about 0.1 eV, is highest (8.13) at +1.10 eV. It stays above half of that from +0.93 to +1.23 eV. Within 1.5 eV of the Fermi level it is lowest (0.048) at −0.20 eV.", "The remaining notes are on the crystal's structure and ground state.", "The crystal lies 33 meV per atom above another structure of this formula, one from the Materials Project in space group F-43m.", "A non-collinear magnetic order, of which none was calculated, is likely to be lower."]}, "run_times": {"this_property": ["Our DFT code, r²SCAN single point with density of states (12 atoms, 200 k-points, 1,008-point k-mesh for the density of states, spin-polarised): 2.1 min on 16 vCPUs (AMD EPYC)."]}}